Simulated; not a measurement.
{"formula": "La3AlO6", "space_group": "Cmc2_1", "property": "point defect", "of": {"defect": "Zr on La's site", "site": ["La", "8b", 0.1929, 0.3924, 0.0357]}, "method": {"name": "HSE06 supercell at one k-point, with the atoms held where r²SCAN left them after a search in PBEsol, and corrected for its size", "program": "VASP 6.6.1, with our DFT code for the band gap and the permittivities, and pydefect 0.10.1 for the correction", "known_error": "Twenty donors' levels were 0.13 eV from measured ones on average, but the eight deeper than 0.1 eV were 0.3 off and the worst 1.2."}, "notes": ["Where Zr has a partly filled d or f shell, its levels are less sure, since its structures and spins come from semilocal functionals, and a hybrid too can misplace such a shell. Much of the conduction-band bottom lies on La, whose 4f levels r²SCAN misplaces, so the defect's levels are less sure than usual.", "Each charge's spin was chosen at a k-point that splits degenerate levels, and in PBEsol unless another came close there, so a higher one may be the true one. Only the nearest neighbours are listed, so longer bonds may be left out.", "The remaining notes are on the crystal's structure and ground state.", "The gap in r²SCAN is typically 20 to 30% too narrow, by our tests."], "caution": "Some of these results are doubtful; see the notes after them.", "structure": {"cell": {"a": 9.367, "b": 11.782, "c": 5.637}, "sites": [["La", "4a", 0, 0.1062, 0], ["La", "8b", 0.1929, 0.3924, 0.0357], ["Al", "4a", 0, 0.307, 0.5763], ["O", "4a", 0, 0.2875, 0.2642], ["O", "4a", 0, 0.4487, 0.6876], ["O", "8b", 0.147, 0.2418, 0.726], ["O", "8b", 0.159, 0.0107, 0.2715]], "relaxed_in": "r²SCAN", "starting_structure": "a calculated one from the Materials Project"}, "values": {"host_band_gap_eV": 5.8, "stable_charges": [1, -1], "further_charges_may_be_stable": true, "transition_levels": [{"charges": "+1/-1", "above_valence_band_eV": 5.01, "below_conduction_band_eV": 0.79}]}, "ground_state": {"method": "r²SCAN", "program": "our DFT code", "energy_above_hull_meV_per_atom": 23, "magnetic_order": "none"}, "notes_on_the_results": {"notes": ["Charges from +1 to −1 were calculated, in a supercell of 80 atoms whose images lie 10.9 Å apart. There, at one mean-value k-point, away from Γ, VASP relaxed 14 defect structures with PBEsol, and then, with r²SCAN, the best at each charge that the defect held. A relaxation stops, often at its first step in the second functional, once it is predicted to gain under 4 meV more in the first or 8 meV in the second, and that gain is counted. One that runs out of steps may have up to 50 meV left. The size correction (after Kumagai and Oba) uses a static permittivity of 16.1 to 18.8 by axis. Of two sites it is on the one that is lowest at a charge of +1, by 0.19 eV in PBEsol. Its other charges were started only there, and on another site its levels may differ.", "VASP then ran HSE06 on three of the defect's structures and on the perfect cell, with the atoms held. Those are the states that were stable in r²SCAN or might become so, with any other spin that lay lowest in PBEsol but that neither of the two could hold, and the hybrid hasn't tested any other charge. The valence-band top is the perfect cell's highest level, moved by r²SCAN's step from its k-point to the true top, and the gap of 5.8 eV is HSE06's by our DFT code.", "As the Fermi level rises through the gap, the defect's charge goes from +1 to −1. (+1/−1) lies 5.01 eV above the valence-band top and 0.79 eV below the conduction-band bottom. It takes more than one electron at once, but there the charge 0 lies 0.03 eV higher, so near that a negative U isn't shown.", "Counting from the valence-band top, the study from r²SCAN's energies, in the same gap, has (+1/0) at 4.95 eV; (0/−1) at 4.96 eV.", "At a charge of +1, it has 6 O at 2.06 to 2.39 Å, where La had 7 O at 2.33 to 2.75 Å (of which 1 O is now 3.34 Å away), and lies 0.3 Å off the site. At a charge of −1, it has 4 O at 2.04 to 2.15 Å, where La had 7 O at 2.33 to 2.75 Å (of which 3 O are now 3.47 to 3.84 Å away), and lies 0.8 Å off the site, and one O atom has moved 0.7 Å away from the defect's site.", "HSE06 often makes so wide a gap too narrow, by a few tenths of an eV or, in the widest, by over 2 eV, so levels may lie further from one edge or both than is given, and one just inside the true gap may be missed."]}, "run_times": {"this_property": ["Our DFT code, r²SCAN single point (20 atoms, 32 k-points): 15 s on 4 vCPUs (AMD EPYC).", "Our DFT code, HSE06 single point (20 atoms, 16 k-points): 80 s on 16 vCPUs (AMD EPYC).", "Our DFT code, r²SCAN single point with band energies (20 atoms, 54 k-points, bands at 4 k-points): 22 s on 4 vCPUs (AMD EPYC).", "Our DFT code, r²SCAN DFPT Γ-point phonons, permittivity and Born charges with their ground state (20 atoms, 32 k-points, further k-points of its own for the field's response): 48 s on 16 vCPUs (AMD EPYC).", "pydefect, finite-size charge corrections, 16 runs: 2 to 3 s each on 4 vCPUs (AMD EPYC), summing to 37 s.", "Its runs, timed or not, include those on the perfect crystal, and the semilocal search for the defect's structures."]}}